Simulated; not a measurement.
{"series": "on α-cristobalite SiO₂(101) with 4.9 single silanols per nm²: first M(C₅H₅)(NMe₂)₃ binds at O–H and loses NMe₂ as HNMe₂; and in this step the radical OH replaces the grafted group's NMe₂, which leaves as a radical", "what_changes": "the central atom M", "about": "These values are gathered from the members' own records, and the series may have further members that aren't given here. A pair of members is compared in the methods that have both. The methods disagree on it if two put it in opposite orders, each by more than any stated margin, and it's otherwise too close to tell if one is within that margin. Signs are counted likewise. A percentage is null where the mean size is within the margin. Agreement between methods doesn't show that they're right.", "quantities": [{"quantity": "the reaction energy, in eV", "methods_and_checks": ["Plane-wave PAW DFT on slabs in the DFT code, with no zero-point terms. A learned potential proposed the structures, r²SCAN+rVV10 converged them, and any other method is a single point on those. This sort of step hasn't been checked against measurements. Where 17 of our saddles' energies from the gas were set against experiments, mostly for small molecules on silicon and metals, r²SCAN+rVV10 was off by 0.38 eV on average (70% of their mean size), and too low in 16. On the same structures the error was 0.30 eV (55%) in rev-vdW-DF2, 0.28 eV (51%) in RPBE. RPBE has no dispersion term, so can put a state that dispersion binds, as it does a large adsorbed molecule, far too high. The methods' agreement is therefore also counted without it."], "members": [{"member": "Hf", "r²SCAN+rVV10": -1.76, "HSE06-D3(BJ)": -1.66, "rev-vdW-DF2": -1.77, "RPBE": -2.14, "ωB97M-V": -1.64}, {"member": "Zr", "r²SCAN+rVV10": -1.69, "HSE06-D3(BJ)": -1.6, "rev-vdW-DF2": -1.7, "RPBE": -2.05, "ωB97M-V": -1.6}], "agreement": {"margin": 0.03, "all methods but RPBE": {"on_each_member's_sign": {"agree": 2, "disagree": 0}, "on_each_pair's_order": {"agree": 1, "disagree": 0}}, "all methods": {"on_each_member's_sign": {"agree": 2, "disagree": 0}, "on_each_pair's_order": {"agree": 1, "disagree": 0}}, "HSE06-D3(BJ) against r²SCAN+rVV10": {"on_each_member's_sign": {"agree": 2, "disagree": 0}, "on_each_pair's_order": {"agree": 1, "disagree": 0}, "mean_difference": 0.095, "mean_absolute_difference_as_percent_of_the_mean_size": 5.5, "mean_absolute_difference_in_changes_between_members_as_percent_of_their_mean_size": 14.3}, "rev-vdW-DF2 against r²SCAN+rVV10": {"on_each_member's_sign": {"agree": 2, "disagree": 0}, "on_each_pair's_order": {"agree": 1, "disagree": 0}, "mean_difference": -0.01, "mean_absolute_difference_as_percent_of_the_mean_size": 0.6, "mean_absolute_difference_in_changes_between_members_as_percent_of_their_mean_size": 0.0}, "ωB97M-V against r²SCAN+rVV10": {"on_each_member's_sign": {"agree": 2, "disagree": 0}, "on_each_pair's_order": {"agree": 1, "disagree": 0}, "mean_difference": 0.105, "mean_absolute_difference_as_percent_of_the_mean_size": 6.1, "mean_absolute_difference_in_changes_between_members_as_percent_of_their_mean_size": 42.9}, "RPBE against r²SCAN+rVV10": {"on_each_member's_sign": {"agree": 2, "disagree": 0}, "on_each_pair's_order": {"agree": 1, "disagree": 0}, "mean_difference": -0.37, "mean_absolute_difference_as_percent_of_the_mean_size": 21.4, "mean_absolute_difference_in_changes_between_members_as_percent_of_their_mean_size": 28.6}}}]}